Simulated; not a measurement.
{"formula": "MgAl2O4", "space_group": "Cmcm", "property": "surface energy and band edges", "of": {"face": "(0 0 1)", "terminations": ["O, with Al at 0.35 Å beneath it as cut", "MgO, with O at 1.31 Å beneath it as cut"]}, "method": {"name": "r²SCAN on a slab, with HSE06 for the band edges that are marked so", "program": "dft", "known_error": "In our tests on ten faces, ionisation energies were on average 0.4 eV off in HSE06 and 0.8 in r²SCAN, and up to 1.1 and 1.7 too low (MgO), and seven faces' affinities 0.3 and 0.4 eV off on average, and up to 0.9 and 1.2; the surface energy is untested."}, "notes": ["The band edges are the crystal's own, and leave out the face's states in the gap, which either side may hold.", "The cut breaks 23.6 Mg–O (2.20 to 2.56 Å) and 7.9 Al–O (1.84 Å) bonds per nm², for the two new faces together.", "The slab's two sides differ, so its energy and stress are their means, and any pair of numbers is in the order of the terminations.", "The slab is bare and stoichiometric. A learned potential (PET-OMat) chose its cut and starting positions, from which r²SCAN relaxed it, with its middle held. A reconstruction may have been missed.", "The remaining notes are on the crystal's structure and ground state.", "The gap in r²SCAN is typically 20 to 30% too narrow, by our tests."], "caution": "Some of these results are doubtful; see the notes after them.", "structure": {"cell": {"a": 2.775, "b": 9.17, "c": 9.372}, "sites": [["Mg", "4c", 0, 0.1113, 0.25], ["Al", "8f", 0, 0.3656, 0.0731], ["O", "4a", 0, 0, 0], ["O", "4c", 0, 0.4518, 0.25], ["O", "8f", 0, 0.2699, 0.6101]], "relaxed_in": "r²SCAN", "starting_structure": "a calculated one from the Open Quantum Materials Database", "slab": {"atoms": 42, "thickness_A": 28.1, "surface_cell": {"a": 2.78, "b": 4.79, "gamma": 73.2}}}, "values": {"mean_surface_energy_J_per_m2": 1.82, "ionisation_energy_eV": [7.47, 6.67], "electron_affinity_eV": [1.3, 0.5], "ionisation_energy_hse06_eV": [8.26, 7.44], "electron_affinity_hse06_eV": [1.13, 0.31], "filled_surface_states_above_valence_top_eV": 1.18, "empty_surface_states_below_conduction_bottom_eV": 1.08, "mean_tensile_surface_stress_averaged_over_directions_N_per_m": -1.5, "outer_atoms_move_out_from_slab_middle_A": [{"O": 0.01}, {"Mg": -0.29, "O": -0.06}]}, "measured": ["Measured on MgAl2O4 (spinel, Fd-3m): mean surface energy 1.8 J/m² (surface enthalpy, average over faces, derived indirectly, oxide melt solution calorimetry)."], "ground_state": {"method": "r²SCAN", "program": "dft", "energy_above_hull_meV_per_atom": 97, "magnetic_order": "none"}, "notes_on_the_results": {"notes": ["The gap is wider than any in our tests, so the band edges may be off by more than in those.", "Another cut of this face gives 1.87 J/m².", "The remaining notes are on the crystal's structure and ground state.", "The crystal lies 97 meV per atom above another structure of this formula, a measured one (COD 9005807) in space group Fd-3m."]}, "run_times": {"this_property": ["The learned potential PET-OMat, first guess at the structure, which DFT may not use (14 atoms): 12 s on 4 vCPUs (AMD EPYC).", "The learned potential PET-OMat, screening and relaxations of candidate slabs, 3 runs (at most 128 atoms): from 66 s (1 face) to 9.2 min (13 faces) on 16 vCPUs (AMD EPYC), summing to 12 min.", "r²SCAN relaxation in a fixed cell, 8 runs (cell with vacuum): from 11 s (28 atoms, 36 k-points, 6 steps) to 79 s (168 atoms, 4 k-points, 6 steps) on 16 vCPUs, summing to 4.3 min.", "r²SCAN single point, 11 runs (cell with vacuum): from 10 s (56 atoms, 9 k-points) to 46 s (168 atoms, 9 k-points) on 16 vCPUs (AMD EPYC), summing to 4.4 min.", "r²SCAN single point, 6 runs: from 7 s (14 atoms, 144 k-points) to 28 s (70 atoms, 4 k-points, cell with vacuum) on 4 vCPUs (AMD EPYC), summing to 79 s.", "r²SCAN single point with band energies, 4 runs (cell with vacuum): from 47 s (42 atoms, 64 k-points, bands at 59 k-points) to 85 s (168 atoms, 9 k-points, bands at 12 k-points) on 16 vCPUs (AMD EPYC), summing to 4.1 min.", "r²SCAN single point with band energies, 2 runs (14 atoms, bands at 1 k-point): 6 s (40 k-points) and 7 s (96 k-points) on 4 vCPUs (AMD EPYC).", "HSE06 single point with band energies (14 atoms, 40 k-points, bands at 3 k-points): 10 s on 16 vCPUs (AMD EPYC).", "HSE06 single point, 4 runs (cell with vacuum): from 94 s (28 atoms, 15 k-points) to 55 min (112 atoms, 4 k-points) on 16 vCPUs (AMD EPYC), summing to 70 min.", "Together these used 25 vCPU-hours.", "These runs were for 4 cuts of its faces together."]}}